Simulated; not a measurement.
{"formula": "PtCu6Au3", "space_group": "P2_1/m", "property": "orbital make-up of the electronic states", "method": {"name": "r²SCAN, with Löwdin's projections of the states", "program": "our DFT code", "known_error": "In our tests on 61 crystals, our DFT code and VASP agreed within 0.05 eV on a centre and 1 point on a share nine times in ten, but another choice of orbitals often changes a share by 10 to 60% of itself, and typically moves a centre by 0.1 eV, or by 0.3 for an early metal's d and 0.7 for a metal's p."}, "notes": ["Our DFT code projects the states on free atoms' orbitals, made orthogonal by Löwdin's method, and our own script averages over energy, so counts and shares are approximate.", "A shell's centre is the mean energy of the middle 80% of its filled states, over all its element's atoms, and its marks are the means around their 10% and 90% points. Its count includes its share of the bonds, so a formally empty shell has one too.", "Energies are from the Fermi level, and states are counted down to −12 eV. A shell may have gaps between its marks, so its centre is a mean and needn't be a level. Weight in a distant band can pull a mark far out, and the centre too.", "Densities of states are of both spins, and are converged to about 5%, except beside narrow peaks and in dips. Those at the Fermi level are averaged over about 0.1 eV, so beside a steep edge they take in its tail.", "These states are calculated without spin–orbit coupling, which would split Au 5d and Pt 5d."], "caution": "Some of these results are doubtful; see the notes after them.", "values": {"filled_shells": {"Pt 5d": {"electrons_per_atom": 9.2, "centre_eV": -3.2, "lower_mark_eV": -5.7, "upper_mark_eV": -0.9}, "Cu 3d": {"electrons_per_atom": 9.8, "centre_eV": -2.58, "lower_mark_eV": -4.4, "upper_mark_eV": -1.5}, "Au 5d": {"electrons_per_atom": 9.7, "centre_eV": -4.9, "lower_mark_eV": -6.4, "upper_mark_eV": -2.2}}, "states_at_the_fermi_level_per_eV_per_atom": 0.29, "mean_states_per_eV_per_atom_in_ranges_from_the_fermi_level": {"−1.5 to 0 eV": 0.64, "−0.3 to 0 eV": 0.29, "0 to 0.3 eV": 0.29, "0 to 1.5 eV": 0.27}, "shares_at_the_fermi_level_percent": {"Cu 3d": 23, "Pt 5d": 13, "Au 5d": 7, "the rest": 58}, "states_at_the_fermi_level_per_eV_per_atom_of_its_element": {"Pt 5d": 0.38, "Cu 3d": 0.11, "Au 5d": 0.065}}, "structure": {"cell": {"a": 7.141, "b": 4.41, "c": 9.395, "beta": 111.55}, "sites": [["Pt", "2e", 0.1131, 0.25, 0.0741], ["Cu", "2e", 0.1161, 0.25, 0.5742], ["Cu", "2e", 0.3113, 0.25, 0.3686], ["Cu", "2e", 0.5019, 0.25, 0.1794], ["Cu", "2e", 0.5106, 0.25, 0.6727], ["Cu", "2e", 0.7146, 0.25, 0.964], ["Cu", "2e", 0.9011, 0.25, 0.7761], ["Au", "2e", 0.3273, 0.25, 0.877], ["Au", "2e", 0.7044, 0.25, 0.4791], ["Au", "2e", 0.9157, 0.25, 0.2781]], "relaxed_in": "r²SCAN", "starting_structure": "a calculated one from the Alexandria database"}, "ground_state": {"method": "r²SCAN", "program": "our DFT code", "energy_above_hull_meV_per_atom": 27, "magnetic_order": "none"}, "notes_on_the_results": {"notes": ["Within 1.5 eV of the Fermi level the density of states, per eV and atom and averaged over about 0.1 eV, is highest (1.56) at the lower end of that range. Within 1.5 eV of the Fermi level it is lowest (0.24) at the upper end of that range.", "The rest of the states lies in shells that aren't named, such as most elements' outer s, or in no orbital, as between the atoms. At the Fermi level it is so large that the named shells are a poor description. Most metals' empty p shells aren't projected on, so their neighbours' counts and shares take in part of that weight."]}, "run_times": {"this_property": ["Our DFT code, r²SCAN single point with density of states (20 atoms, 192 k-points, 1,200-point k-mesh for the density of states): 3.8 min on 16 vCPUs (Intel Xeon)."]}}